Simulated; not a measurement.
{"formula": "CrPdAu6", "space_group": "P4/mmm", "property": "electric field gradients and quadrupole couplings", "method": {"name": "r²SCAN", "program": "our DFT code", "known_error": "These runs use our DFT code's usual PAW data, as the ground state did."}, "notes": ["The gradients are for atoms at rest. Vzz is the tensor's principal value of largest size. A coupling is the size of eQVzz/h, for the isotope's tabulated quadrupole moment Q (Stone, IAEA, INDC(NDS)-0833, 2021). A site's number counts its element's sites in the structure's order.", "Spin–orbit coupling is left out, which can move the gradients at and beside Au. In our tests it moved some heavy elements' by next to nothing, and Bi's in Bi₂Se₃ by over half.", "The gradients are those of the magnetic state, whose order, uneven filling of the orbitals or slight distortion can give a site a gradient or an asymmetry that the structure's symmetry forbids. Where it makes a site's atoms differ, the largest is given. An NQR line leaves out the hyperfine field of that order, which would split it.", "The remaining notes are on the crystal's structure and ground state.", "r²SCAN puts the magnetic metals Cr, Fe and Co too low in energy beside many of their compounds, so one that has been made can seem unstable, most of all where that element is among its competing phases.", "r²SCAN can give a metal moments that are too large, or that the real one lacks, and can choose the wrong order."], "caution": "Some of these results are doubtful; see the notes after them.", "values": {"sites": {"Cr": {"Vzz_1e21_V_per_m2": 0.01}, "Pd": {"Vzz_1e21_V_per_m2": 0.82, "asymmetry": 0.0, "isotope": "105Pd", "quadrupole_coupling_size_MHz": 13.1, "highest_NQR_line_MHz": 3.93}, "Au1": {"Vzz_1e21_V_per_m2": -4.67, "asymmetry": 0.0, "Vzz_axis": "along c", "isotope": "197Au", "quadrupole_coupling_size_MHz": 61.7, "highest_NQR_line_MHz": 30.9}, "Au2": {"Vzz_1e21_V_per_m2": 4.31, "asymmetry": 0.0, "Vzz_axis": "along c", "isotope": "197Au", "quadrupole_coupling_size_MHz": 56.9, "highest_NQR_line_MHz": 28.5}, "Au3": {"Vzz_1e21_V_per_m2": 0.67, "asymmetry": 0.88, "Vzz_axis": "at right angles to c", "isotope": "197Au", "quadrupole_coupling_size_MHz": 8.9, "highest_NQR_line_MHz": 4.99}}}, "structure": {"cell": {"a": 4.082, "c": 8.143}, "sites": [["Cr", "1a", 0, 0, 0], ["Pd", "1b", 0, 0, 0.5], ["Au", "1c", 0.5, 0.5, 0], ["Au", "1d", 0.5, 0.5, 0.5], ["Au", "4i", 0, 0.5, 0.2496]], "relaxed_in": "r²SCAN", "starting_structure": "a calculated one from the Alexandria database"}, "ground_state": {"method": "r²SCAN", "program": "our DFT code", "energy_above_hull_meV_per_atom": 14, "magnetic_order": "antiferromagnetic"}, "notes_on_the_results": {"notes": ["At Au3, a coarser mesh of k-points changes the gradient by 23%.", "By Löwdin's projections in our DFT code, Au1's d orbitals hold 9.74 electrons, and dxy + dx²−y² − (dxz + dyz)/2 − dz² is −0.01, with z along the axis of Vzz; Au2's d orbitals hold 9.76 electrons, and dxy + dx²−y² − (dxz + dyz)/2 − dz² is +0.01, with z along the axis of Vzz; Au3's d orbitals hold 9.75 electrons, and dxy + dx²−y² − (dxz + dyz)/2 − dz² is 0.00, with z along the axis of Vzz. These counts move charge from anions to cations, so they compare only between sites with like neighbours, and to about 0.03 electron. A positive imbalance makes Vzz more positive, but uneven p orbitals, which aren't counted, often outweigh it.", "The gradient at Pd is what is left of large parts that cancel. In our repeats of gradients over 0.3 × 10²¹ V/m² that passed our other checks, our DFT code's and VASP's sizes differed by over a quarter at 3 of 36 sites of Pd.", "The gradient at Au1, Au2 and Au3 is less sure than the known error says. Those of linear gold(I) were 11 to 38% too small, and those of square-planar gold(III) up to 1.9 mm/s off, most of all where the measured one is near zero.", "At Cr and Pd, a coarser mesh of k-points may change the gradient by up to a quarter, or by 0.04 × 10²¹ V/m² where it is small.", "At Cr the asymmetry comes out as 0.00, and 53Cr's coupling and highest NQR line as 0.037 and 0.018 MHz. Only Vzz is given as a value, and it shows only that the gradient is near zero, since in a metal so small a one may be mostly the k-mesh's noise.", "Where the asymmetry is near 1, Vzz's sign and axis say little."]}, "run_times": {"this_property": ["Our DFT code, r²SCAN single point with electric field gradients (16 atoms, 800 k-points, spin-polarised): 60 s on 16 vCPUs (Intel Xeon).", "Our DFT code, r²SCAN single point with electric field gradients on a coarser k-mesh as a check (16 atoms, 392 k-points, spin-polarised): 2.2 min on 4 vCPUs (Intel Xeon).", "Our DFT code, r²SCAN single point (16 atoms, 400 k-points, spin-polarised): 47 s on 16 vCPUs (AMD EPYC).", "Together these used 37 vCPU-minutes."]}}